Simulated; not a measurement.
{"formula": "Ba2ReO5", "space_group": "Pnma", "property": "band gap and magnetic moments under pressure", "method": {"name": "r²SCAN, from cells of slightly less and more volume with the shape and atoms relaxed, at 0 K", "program": "dft", "known_error": "In our tests of r²SCAN on nine mostly stiff crystals without moments, the gap's dE/d ln V was on average 1.0 eV from the measured one and its dE/dP 7 meV per GPa, though a soft crystal's error per GPa can be many times that, and those tests say nothing of a magnet's slopes."}, "notes": ["The slopes leave out spin–orbit coupling, which can change them.", "The remaining notes are on the crystal's structure and ground state.", "The magnetic orders were compared without spin–orbit coupling, which is strong on Re, and can change which is lowest.", "r²SCAN can choose the wrong magnetic order, or give one to a crystal that really has none."], "caution": "The crystal's structure or ground state is in some doubt; see the notes after the results.", "structure": {"cell": {"a": 7.31, "b": 5.817, "c": 11.452}, "sites": [["Ba", "4c", 0.0315, 0.25, 0.2106], ["Ba", "4c", 0.3313, 0.25, 0.9224], ["Re", "4c", 0.3261, 0.25, 0.5646], ["O", "4a", 0, 0, 0], ["O", "4c", 0.226, 0.25, 0.4123], ["O", "4c", 0.4765, 0.25, 0.69], ["O", "8d", 0.1702, 0.0139, 0.6167]], "relaxed_in": "r²SCAN", "starting_structure": "a measured one from the Crystallography Open Database"}, "values": {"gap_slope_with_pressure_meV_per_GPa": -16.2, "gap_slope_with_log_volume_eV": 1.39, "least_direct_gap_slope_with_log_volume_eV": 1.39, "log_moment_slope_with_log_volume": 0.57, "hydrostatic_bulk_modulus_GPa": 86.0}, "ground_state": {"method": "r²SCAN", "program": "dft", "energy_above_hull_meV_per_atom": 0, "band_gap_eV": 0.13, "band_gap_with_spin_orbit_eV": 0.1, "magnetic_order": "antiferromagnetic"}, "notes_on_the_results": {"notes": ["With 1% less and more volume (steps of 0.01 in ln V), and the shape and atoms relaxed, in the same magnetic order, the pressure changes by +0.89 and −0.83 GPa, which is a bulk modulus of 86.0 GPa. Each 1% of volume changes a by 0.39%, b by 0.28% and c by 0.33%.", "The r²SCAN gap changes by −14 meV when squeezed and by +14 meV when stretched, so dE/d ln V is 1.39 eV and dE/dP is −16.2 meV per GPa.", "The least direct gap changes by −14 meV when squeezed and by +14 meV when stretched, so its dE/d ln V is 1.39 eV and its dE/dP is −16.1 meV per GPa.", "The integral of the spin density's size, which is 0.12 μB per atom, changes by −0.58% when squeezed and by +0.56% when stretched, so d ln m/d ln V is 0.57.", "The remaining notes are on the crystal's structure and ground state.", "Against the structure on which the magnetic orders were first compared, the lowest one's relaxation strains the crystal by up to 2.0% and shifts atoms by up to 0.07 Å.", "Without a U, the gap in r²SCAN of a compound with moments on an open d shell can be several times too narrow."]}, "run_times": {"this_property": ["r²SCAN relaxation in a fixed cell, 6 runs (32 atoms, 80 k-points, spin-polarised): from 42 s (1 step) to 2.4 min (6 steps) on 16 vCPUs (AMD EPYC), summing to 10 min.", "r²SCAN single point with band energies, 3 runs (32 atoms, 80 k-points, bands at 72 k-points, spin-polarised): 84 s to 2.1 min each on 16 vCPUs, summing to 5.0 min.", "Together these used 4.1 vCPU-hours."]}}